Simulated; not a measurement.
{"formula": "Sr4AlTaO8", "space_group": "Cmmm", "property": "surface energy and band edges", "of": {"face": "(1 1 1)", "termination": "half a plane of O, with 2 Sr at 0.57 Å beneath it as cut"}, "method": {"name": "r²SCAN on a slab, with HSE06 for the band edges that are marked so", "program": "dft", "known_error": "In our tests on ten faces, ionisation energies were on average 0.4 eV off in HSE06 and 0.8 in r²SCAN, and up to 1.1 and 1.7 too low (MgO), and seven faces' affinities 0.3 and 0.4 eV off on average, and up to 0.9 and 1.2; the surface energy is untested."}, "notes": ["The band edges are the crystal's own, and leave out the face's states in the gap.", "The cut leaves half of one plane on each side, and a face that ends in a whole plane can have very different values.", "The cut breaks 31.3 Sr–O (2.66 to 2.74 Å) and 3.9 Al–O (1.91 Å) bonds per nm², for the two new faces together.", "The slab is bare and stoichiometric. A learned potential (PET-OMat) chose its cut and starting positions, from which r²SCAN relaxed it, with its middle held. A reconstruction may have been missed.", "The values leave out spin–orbit coupling.", "The remaining notes are on the crystal's structure and ground state.", "In a wide-gap oxide of Ti, V, Nb, Ta, Mo or W, the gap in r²SCAN is typically 0 to 15% below the measured edge of absorption, by our tests."], "caution": "Some of these results are doubtful; see the notes after them.", "values": {"surface_energy_J_per_m2": 1.1, "ionisation_energy_eV": 4.2, "electron_affinity_eV": 0.27, "ionisation_energy_hse06_eV": 4.89, "electron_affinity_hse06_eV": -0.08, "gap_at_face_eV": 3.28, "empty_surface_states_below_conduction_bottom_eV": 0.64, "tensile_surface_stress_averaged_over_directions_N_per_m": 1.1, "outer_atoms_move_out_from_slab_middle_A": {"O": -0.02}}, "structure": {"cell": {"a": 5.476, "b": 12.657, "c": 5.464}, "sites": [["Sr", "4i", 0, 0.3502, 0], ["Sr", "4j", 0, 0.1448, 0.5], ["Al", "2a", 0, 0, 0], ["Ta", "2c", 0.5, 0, 0.5], ["O", "4i", 0, 0.1555, 0], ["O", "4j", 0, 0.3405, 0.5], ["O", "8o", 0.2461, 0, 0.2469]], "relaxed_in": "r²SCAN", "starting_structure": "a guess, made by putting other elements into another crystal's structure, and relaxing or resizing it with learned potentials", "slab": {"atoms": 70, "thickness_A": 18.5, "surface_cell": {"a": 6.9, "b": 7.74, "gamma": 73.7}}}, "ground_state": {"method": "r²SCAN", "program": "dft", "energy_above_hull_meV_per_atom": 0, "magnetic_order": "none"}, "notes_on_the_results": {"notes": ["The lowest of the face's empty states lies only 0.92 eV under the vacuum level, and so may reach well outside the face."]}, "run_times": {"this_property": ["The learned potential PET-OMat, first guess at the structure, which DFT may not use (14 atoms): 10 s on 4 vCPUs (AMD EPYC).", "The learned potential PET-OMat, screening and relaxations of candidate slabs, 3 runs (at most 128 atoms): from 93 s (1 face) to 10 min (14 faces) on 16 vCPUs (AMD EPYC), summing to 14 min.", "r²SCAN relaxation in a fixed cell, 6 runs (cell with vacuum): from 10 s (28 atoms, 9 k-points, 4 steps) to 87 s (126 atoms, 6 k-points, 7 steps) on 16 vCPUs (AMD EPYC), summing to 3.7 min.", "r²SCAN single point, 7 runs: from 10 s (14 atoms, 4×4×4 k-mesh) to 47 s (42 atoms, 16 k-points, cell with vacuum) on 4 vCPUs (AMD EPYC), summing to 2.9 min.", "r²SCAN single point, 5 runs (cell with vacuum): from 15 s (42 atoms, 9 k-points) to 89 s (126 atoms, 6 k-points) on 16 vCPUs (AMD EPYC), summing to 3.0 min.", "r²SCAN single point with band energies, 3 runs (cell with vacuum): from 36 s (42 atoms, 16 k-points, bands at 28 k-points) to 3.2 min (126 atoms, 6 k-points, bands at 14 k-points) on 16 vCPUs (AMD EPYC), summing to 4.9 min.", "r²SCAN single point with band energies (14 atoms, 36 k-points, bands at 1 k-point): 9 s on 4 vCPUs (AMD EPYC).", "HSE06 single point with band energies (14 atoms, 36 k-points, bands at 5 k-points): 13 s on 16 vCPUs (AMD EPYC).", "HSE06 single point, 3 runs (cell with vacuum): from 19 s (28 atoms, 9 k-points) to 83 s (84 atoms, 2 k-points) on 16 vCPUs (AMD EPYC), summing to 2.3 min.", "Together these used 7.7 vCPU-hours.", "These runs were for 3 cuts of its faces together."]}}